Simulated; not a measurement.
{"compound": "Ni(C12H28NP2SeTe)2", "formula": "C24H56N2NiP4Se2Te2", "g_per_mol": 968.5, "ligands_with_charges_guessed_from_their_bond_lengths": {"C12H28NP2SeTe": "CC(C)P(=[Se])(N=P([Te-])(C(C)C)C(C)C)C(C)C, bound by 1 Se and 1 Te"}, "crystal": "The start is a measured structure (at 173 K, Robertson et al., 2008, doi:10.1039/b814065k; COD 7004805). As it's used here, it's in P-1 and is made of molecules, with 1 C24H56N2NiP4Se2Te2 in a primitive cell.", "method": "Plane-wave PAW DFT in VASP 6.6.1, at 520 eV, without spin–orbit coupling. rev-vdW-DF2 relaxed the crystal, with its cell and in its starting symmetry unless a mode at Γ proved clearly unstable, and the free molecule. r²SCAN-D4, r²SCAN+rVV10 and, in all but the dearest crystals, PBE0-D4 are single points on those structures. The compound is taken to stay this crystal and to evaporate whole: melting, other crystal forms, the loss of a ligand and decomposition weren't calculated, so a value doesn't show that it can be sublimed. Each molecule is in a cube that keeps it over 9 Å from its images, with a dipole correction. The crystal's k-mesh is 2×2×2 for its energies, in a primitive cell of 9.9×9.7×9.7 Å. PBE0's exact exchange is cut off at 7 Å in both phases. No larger or smaller molecule was tried in the vapour. Every method shares rev-vdW-DF2's harmonic vibrations. The crystal has no thermal expansion or disorder, which overstates the entropy of sublimation and the pressure. The gas is ideal, with one conformer and any mirror image. Above its melting point the real pressure is the liquid's, which is lower. The vibrations come from finite differences, of 0.007 Å in the gas and 0.015 Å in the crystal, in a cell of 182 atoms at one k-point, with Phonopy and no dipole–dipole correction. Imaginary modes count as real, and none as under 8 cm⁻¹. By our own approximation, each group that can turn has a weak further spring, so that its entropy tends to a free rotor's and doesn't grow without limit.", "known_errors": ["In a check against measurements, rev-vdW-DF2 met our marks for enthalpies and temperatures, but missed our mark for changes between like compounds. They're mostly halides, carbonyls, cyclopentadienyls and β-diketonates, with no amide or alkoxide. Some vibrations, single points and gases' shapes were redone after its first scores.", "On 69 measured crystals the enthalpy's mean error was 13% in rev-vdW-DF2, 13% in r²SCAN-D4, 19% in r²SCAN+rVV10 and 11% in PBE0-D4, with biases of +8%, +3%, +17% and +3%. Part of that is the measurements', as two of one compound differ by 13% on average, in the 39 that have several. In rev-vdW-DF2 the change between 92 like pairs was off by 14 kJ/mol (81% of its mean size), with the right sign in 40 of the 53 changes of 10 kJ/mol or more.", "On 29, the kelvins at which a measured pressure is reached were off by 8%, 12%, 8% and 12%, in that order of methods, and the pressures by a mean 1.0, 1.6, 1.0 and 1.7 powers of ten. For the 16 metal-organics, hypothetical packings included, log10 of the calculated pressure over the measured one averaged +1.2, +1.9, +0.1 and +2.4, and 9 M(acac)3's entropies of sublimation were 12 to 20% too high, which r²SCAN+rVV10's high enthalpies offset.", "Hypothetical packings were off by 24% in 25 enthalpies and 15% in 6 temperatures, in rev-vdW-DF2. The worst temperature, ZrBr4's, was off by -44%.", "A second DFT program, our DFT code, repeated 44 early crystals' static energies on the same structures. It differed by a mean 1.5% in r²SCAN+rVV10, but was always lower in rev-vdW-DF2: by 4 to 7% for compounds with carbon, and by up to 18% for halides.", "In small crystals, 680 eV (six tested) or finer grids (five) moved the static energies by 0.6% at most. Another 3 Å on the least vacuum and the mesh's least repeat (eleven) moved them by up to 0.3%, or 2% in SbI3. A larger cell for the vibrations moved six crystals' entropies by up to 1.6%, and their lowest optical modes by up to 7%, but in 39 whose first cell had forces of over 0.04 eV/Å it moved the entropy by up to 6%, and in 17 of those a low mode by 10 to 58%. ", "For a random 30 early molecules of over 35 atoms, a longer search of the gas's shapes, from another seed, gained at most 0.6 kJ/mol (0.3% of the static energy). "], "spin": {"net_unpaired_electrons": "0", "about": "The lowest that was found in r²SCAN, for the molecule in its starting shape. It's held in both phases, with the crystal's molecules parallel.", "others_in_kJ_per_mol_above_it": {"2": 63}}, "sublimation": [{"change": "Ni(C12H28NP2SeTe)2, crystal → Ni(C12H28NP2SeTe)2, gas", "static_energy_kJ_per_mol": {"rev-vdW-DF2": 222.6, "r²SCAN-D4": 194.0, "r²SCAN+rVV10": 222.2, "PBE0-D4": 193.5, "range": "29.1 kJ/mol, 14% of their mean size"}, "enthalpy_at_298_K_kJ_per_mol": {"rev-vdW-DF2": 221.0, "r²SCAN-D4": 192.4, "r²SCAN+rVV10": 220.6, "PBE0-D4": 191.9, "range": "29.1 kJ/mol, 14% of their mean size"}, "entropy_at_298_K_and_1_bar_J_per_mol_K": 297, "zero_point_change_kJ_per_mol": -2.7}], "vapour_pressure_over_the_crystal": {"°C": [25, 300, 350, 400], "log10_Pa": {"r²SCAN-D4": [-13.2, 2.8, 4.2, 5.4], "r²SCAN+rVV10": [-18.1, 0.3, 3.2], "PBE0-D4": [-13.1, 2.9, 4.2, 5.4]}, "K_at_which_it_is_133_Pa_(1_Torr)": {"rev-vdW-DF2": 634, "r²SCAN-D4": 551, "r²SCAN+rVV10": 633, "PBE0-D4": 549, "range": "85 K, 14% of their mean size"}}, "parts_of_the_first_static_energy_kJ_per_mol": {"parting_the_rigid_molecules_in_rev-vdW-DF2": 233.4, "their_relaxing_in_the_gas_in_rev-vdW-DF2": -10.8, "the_D4_term_of_r²SCAN-D4": 138.6, "the_D4_term_of_PBE0-D4": 220.7}, "in_rev-vdW-DF2": {"mean_bonds_Å": {"measured": {"Ni–Se": 2.358, "Ni–Te": 2.506}, "relaxed_crystal": {"Ni–Se": 2.349, "Ni–Te": 2.496}, "gas": {"Ni–Se": 2.339, "Ni–Te": 2.513}}, "crystal": {"density_g_per_cm3": 1.818, "short_contacts_between_molecules_Å": {"H···H": 2.13, "C···H": 2.85, "Te···H": 3.1}, "lowest_optical_modes_at_Γ_cm-1": "33 36 44 46 48 57 59 68 70 75 78 79", "space_group": "P-1", "hall_symbol": "-P 1", "cell_Å_and_degrees": [9.661, 9.681, 9.886, 74.423, 88.391, 83.341], "fractional_sites": "Te 0.3463 0.4422 0.3286; Se 0.3801 0.7207 0.5153; Ni 0.5000 0.5000 0.5000; P 0.3680 0.8612 0.2943; P 0.2120 0.6692 0.1877; N 0.2704 0.8187 0.1863; C 0.6180 0.7344 0.2050; C 0.6379 0.9410 0.3098; C 0.1566 0.0459 0.3761; C 0.2883 0.1444 0.1528; C 0.0099 0.6849 0.3914; C 0.9686 0.5349 0.2246; C 0.1044 0.7708 0.9131; C 0.3589 0.6761 0.9412; C 0.5465 0.8779 0.2226; C 0.2982 0.0444 0.3025; C 0.0266 0.6703 0.2414; C 0.2134 0.6586 0.0034; H 0.7187 0.7525 0.1518; H 0.5555 0.6855 0.1430; H 0.6380 0.6558 0.3086; H 0.7408 0.9532 0.2591; H 0.6549 0.8666 0.4155; H 0.5943 0.0475 0.3211; H 0.1224 0.1563 0.3839; H 0.0776 0.0145 0.3152; H 0.1610 0.9727 0.4829; H 0.2394 0.2523 0.1558; H 0.2246 0.1012 0.0863; H 0.3911 0.1586 0.1038; H 0.0743 0.5967 0.4649; H 0.0418 0.7873 0.4006; H 0.9001 0.6796 0.4244; H 0.8609 0.5312 0.2643; H 0.9676 0.5312 0.1142; H 0.0314 0.4365 0.2857; H 0.1170 0.7689 0.8023; H 0.9968 0.7507 0.9440; H 0.1188 0.8805 0.9194; H 0.3624 0.6610 0.8345; H 0.3856 0.7853 0.9344; H 0.4387 0.5970 0.0050; H 0.5278 0.9541 0.1172; H 0.3744 0.0797 0.3640; H 0.9729 0.7679 0.1679; H 0.1885 0.5485 0.0091"}, "gas": {"Ni(C12H28NP2SeTe)2": {"search": "The learned potential OrbMol-v2 relaxed 40 shaken starts, with any groups turned, and no other isomer tried. DFT relaxed the shape that it has in the crystal's start, and the potential's lowest. They ended within 0.3 kJ/mol.", "ligand_atoms_at_bonding_distance": "Ni has 2 Se and 2 Te", "dipole_D": 0.0, "symmetry_within_0.3_Å": {"symmetry_number": 1}, "lowest_modes_cm-1": "9 17 35 36 43 55 56 57 65 67 68 73", "structure_Å": "Te 1.019 -1.922 1.258; Te -1.019 1.922 -1.258; Se -1.224 1.027 1.708; Se 1.224 -1.027 -1.708; Ni 0.000 0.000 0.000; P -2.558 -0.576 2.501; P 2.558 0.576 -2.501; P -0.364 -2.351 3.291; P 0.364 2.351 -3.291; N -1.875 -1.794 3.292; N 1.875 1.794 -3.292; C -2.859 -1.956 0.075; C -4.553 -0.146 0.560; C -2.886 0.854 4.867; C -4.767 -0.693 4.202; C 2.859 1.956 -0.075; C 4.553 0.146 -0.560; C 2.886 -0.854 -4.867; C 4.767 0.693 -4.202; C 0.835 -0.259 4.705; C 1.834 -2.549 5.038; C -1.174 -4.532 4.843; C -1.287 -4.798 2.336; C -0.835 0.259 -4.705; C -1.834 2.549 -5.038; C 1.174 4.532 -4.843; C 1.287 4.798 -2.336; C -3.656 -1.232 1.162; C -3.685 0.271 3.699; C 3.656 1.232 -1.162; C 3.685 -0.271 -3.699; C 0.543 -1.759 4.799; C -0.509 -4.187 3.504; C -0.543 1.759 -4.799; C 0.509 4.187 -3.504; H -3.558 -2.433 -0.633; H -2.200 -2.732 0.489; H -2.227 -1.248 -0.489; H -5.184 -0.588 -0.228; H -3.943 0.647 0.099; H -5.221 0.318 1.301; H -2.375 0.052 5.423; H -2.132 1.579 4.527; H -3.569 1.369 5.562; H -4.307 -1.574 4.677; H -5.432 -1.042 3.398; H -5.392 -0.186 4.955; H 3.558 2.433 0.633; H 2.200 2.732 -0.489; H 2.227 1.248 0.489; H 5.184 0.588 0.228; H 3.943 -0.647 -0.099; H 5.221 -0.318 -1.301; H 3.569 -1.369 -5.562; H 2.375 -0.052 -5.423; H 2.132 -1.579 -4.527; H 5.392 0.186 -4.955; H 4.307 1.574 -4.677; H 5.432 1.042 -3.398; H 1.559 -0.059 3.900; H -0.067 0.329 4.491; H 1.265 0.094 5.657; H 2.364 -2.134 5.910; H 1.656 -3.617 5.232; H 2.506 -2.461 4.168; H -1.292 -5.625 4.926; H -0.589 -4.194 5.711; H -2.174 -4.077 4.902; H -1.333 -5.892 2.452; H -2.319 -4.412 2.319; H -0.813 -4.570 1.369; H -1.559 0.059 -3.900; H 0.067 -0.329 -4.491; H -1.265 -0.094 -5.657; H -2.364 2.134 -5.910; H -1.656 3.617 -5.232; H -2.506 2.461 -4.168; H 1.292 5.625 -4.926; H 0.589 4.194 -5.711; H 2.174 4.077 -4.902; H 1.333 5.892 -2.452; H 2.319 4.412 -2.319; H 0.813 4.570 -1.369; H -4.274 -1.976 1.700; H -4.149 1.097 3.132; H 4.274 1.976 -1.700; H 4.149 -1.097 -3.132; H -0.172 -1.938 5.626; H 0.527 -4.569 3.484; H 0.172 1.938 -5.626; H -0.527 4.569 -3.484"}}}, "doubts": ["Some of these results are doubtful; see the notes after them."], "notes_on_the_results": {"doubts": ["Free Ni(C12H28NP2SeTe)2 has 1 mode under 15 cm⁻¹ in size. Unless it's only a group's turning, such a mode swings too far in the harmonic model, and each may overstate the pressure two to four times."]}, "run_times": ["r²SCAN single point on a molecule, to choose its spin, in VASP, 2 runs (91 atoms): 165 to 289 s each on 32 vCPUs (AMD EPYC).", "rev-vdW-DF2 relaxation of a crystal and its cell in VASP (91 atoms): 880 s on 16 vCPUs (Intel Xeon).", "rev-vdW-DF2 force constants of a crystal by finite differences in VASP, 4 runs (182 atoms): 5,301 to 6,203 s each on 16 vCPUs (AMD EPYC, Intel Xeon).", "phonons and free energies from the force constants, in Phonopy (91 atoms): 5 s on 4 vCPUs (AMD EPYC).", "single points on a crystal, up to r²SCAN+rVV10, in VASP (91 atoms): 383 s on 16 vCPUs (AMD EPYC).", "single points on a crystal, up to PBE0, in VASP (91 atoms): 6,316 s on 16 vCPUs (AMD EPYC).", "rev-vdW-DF2 single point on a molecule in its crystal's shape, in VASP (91 atoms): 315 s on 32 vCPUs (AMD EPYC).", "a search of a molecule's shapes, with the learned potential OrbMol-v2 (91 atoms): 298 s on 8 vCPUs (AMD EPYC).", "rev-vdW-DF2 relaxation of a molecule in VASP, 2 runs (91 atoms): 1,237 to 1,247 s each on 32 vCPUs (AMD EPYC).", "rev-vdW-DF2 force constants of a molecule by finite differences in VASP, 14 runs (91 atoms): 1,791 to 6,014 s each on 32 vCPUs (AMD EPYC, Intel Xeon).", "single points on a molecule, up to r²SCAN+rVV10, in VASP (91 atoms): 1,065 s on 32 vCPUs (AMD EPYC).", "single points on a molecule, up to PBE0, in VASP (91 atoms): 1,311 s on 32 vCPUs (AMD EPYC)."]}